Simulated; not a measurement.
{"formula": "BaTiSi3O9", "space_group": "P-6c2", "property": "Seebeck coefficient against doping and temperature", "of": {"carriers": "electrons"}, "method": {"name": "Boltzmann equation at a constant relaxation time, on r²SCAN's bands with spin–orbit coupling", "program": "The DFT code and BoltzTraP2 26.3.1", "known_error": "In our only tests with gaps over 1 eV in r²SCAN, on three oxides and TiCoSb, whose gaps reach 2.2 eV, it fell short of all 14 measured coefficients, typically by a third. Our checks add no k-points between the lines that a note describes, so a value can occasionally be off by several times what they show, above all where many bands cross near an edge, as in a supercell."}, "notes": ["Each mass is that of one parabolic band with as many electrons and the same conductivity or Seebeck coefficient.", "While one sign of carrier conducts, the coefficient depends on how the relaxation time changes with energy, and not on its length. The second set of values has scattering in proportion to the density of states, which in doped crystals missed measurements by more, nearly always falling short, and sometimes had the wrong sign.", "Doping only moves the Fermi level in the static crystal's bands, which is crude at 10²¹ per cm³. Phonon drag and polarons are left out, and whether the crystal can be so doped or so heated isn't calculated.", "The remaining notes are on the crystal's structure and ground state.", "In a wide-gap oxide of Ti, V, Nb, Ta, Mo or W, the gap in r²SCAN is typically 0 to 15% below the measured edge of absorption, by our tests."], "caution": "Some of these results are doubtful; see the notes after them.", "values": {"net_doping_per_cm3": [1e+18, 1e+19, 1e+20, 1e+21], "seebeck_coefficient_microvolt_per_K": {"300 K": [-824, -626, -428, -231], "600 K": [-859, -660, -462, -261], "900 K": [-872, -673, -475, -274]}, "seebeck_coefficient_with_scattering_by_density_of_states_microvolt_per_K": {"300 K": [-782, -584, -387, -206], "600 K": [-854, -656, -458, -260], "900 K": [-873, -675, -476, -276]}, "seebeck_coefficient_by_axis_microvolt_per_K": {"a": {"300 K": [-736, -538, -340, -146], "600 K": [-814, -616, -418, -222], "900 K": [-867, -669, -471, -275]}, "c": {"300 K": [-827, -629, -431, -233], "600 K": [-860, -661, -462, -262], "900 K": [-872, -673, -475, -274]}}, "conductivity_over_relaxation_time_1e18_per_ohm_m_s": {"300 K": [0.0044, 0.044, 0.44, 4.3], "600 K": [0.0034, 0.034, 0.34, 3.3], "900 K": [0.0026, 0.026, 0.26, 2.5]}, "conductivity_over_relaxation_time_by_axis_1e18_per_ohm_m_s": {"a": {"300 K": [0.00022, 0.0022, 0.021, 0.16], "600 K": [9.4e-05, 0.00094, 0.0092, 0.083], "900 K": [6.5e-05, 0.00065, 0.0065, 0.061]}, "c": {"300 K": [0.013, 0.13, 1.3, 13], "600 K": [0.0099, 0.099, 0.99, 9.6], "900 K": [0.0077, 0.077, 0.77, 7.5]}}, "fermi_level_above_the_conduction_band_bottom_eV": {"300 K": [-0.18, -0.12, -0.06, 0.0], "600 K": [-0.42, -0.3, -0.18, -0.06], "900 K": [-0.67, -0.49, -0.31, -0.13]}, "conductivity_mass_in_electron_masses": {"300 K": [6.4, 6.4, 6.4, 6.6], "600 K": [8.4, 8.4, 8.4, 8.6], "900 K": [11, 11, 11, 11]}, "seebeck_mass_in_electron_masses": {"300 K": [13, 13, 13, 13], "600 K": [8.5, 8.5, 8.4, 8.0], "900 K": [6.2, 6.2, 6.2, 5.9]}, "highest_power_factor_over_relaxation_time_1e10_W_per_m_K2_s": {"300 K": 23, "600 K": 22, "900 K": 19}, "doping_at_that_power_factor_per_cm3": {"300 K": 1e+21, "600 K": 1e+21, "900 K": 1e+21}, "seebeck_coefficient_at_that_power_factor_microvolt_per_K": {"300 K": -231, "600 K": -261, "900 K": -274}, "gap_of_these_bands_eV": 3.69}, "structure": {"cell": {"a": 6.653, "c": 9.797}, "sites": [["Ba", "2a", 0, 0, 0], ["Ti", "2c", "1/3", "2/3", 0], ["Si", "6k", 0.448, 0.0443, 0.25], ["O", "6k", 0.4123, 0.2722, 0.25], ["O", "12l", 0.0969, 0.4211, 0.1131]], "relaxed_in": "r²SCAN", "starting_structure": "a measured one from the Crystallography Open Database"}, "ground_state": {"method": "r²SCAN", "program": "dft", "energy_above_hull_meV_per_atom": 0, "magnetic_order": "none"}, "notes_on_the_results": {"notes": ["The electrons are so heavy that they may hop rather than move in bands, which the calculation assumes.", "The bands have a gap of 3.69 eV, against a gap of 3.69 eV without spin–orbit coupling.", "Within 0.3 eV of their bottom, the conduction bands have minima at Γ (one valley), at K (one valley, shared by 3 bands of one spin, 0.04 eV higher), at M (one valley, with one spin, 0.07 eV higher), at H (one valley, 0.18 eV higher) and further off at other points. Valleys with a barrier of under 15 meV between them count as one. Where the coupling parts the spins, a valley that is named for a point may lie beside it. Where two bands cross, the interpolation can make the crossing look like a valley.", "The sums count the calculated bands' states within 1.2 eV of the band edges, with BoltzTraP2's limit on the Fermi function's argument (fd._FD_XMAX) set to 60. For the second set, our script finds the mean squared velocity at each energy in bins of 0.005 meV, on up to eight randomly shifted k-meshes.", "BoltzTraP2 interpolated the bands from 171 k-points that symmetry leaves distinct, and misses further points near the edges by about 1 meV. The crystal's lattice planes lie up to 9.8 Å apart, so each k-point near a band edge was put on a line of 16 across the zone, at right angles to those planes. As a check, the sums were repeated with lines of half as many, and with a Fourier series that is smoother from one line to the next, each time with other random shifts. That changes the given tables of Seebeck coefficients and conductivities by 2% or less, with a coefficient's size taken as at least 86 μV/K and at most 500.", "The values without an axis are for grains of all orientations side by side. It can conduct under 5% as well in the plane of a and b as it does at best, so the coefficient there is of little use.", "The highest power factor is sought among the dopings of 10¹⁷ to 10²¹ per cm³ that give the coefficient the carriers' own sign, and leave the Fermi level within 0.5 eV of the gap. At 300, 600 and 900 K it is still rising at one of those limits."]}, "run_times": {"this_property": ["r²SCAN+SOC single point with band energies, 3 runs (28 atoms, 48 k-points): from 46 s (bands at 21 k-points) to 3.6 min (bands at 94 k-points) on 16 vCPUs, summing to 6.1 min.", "BoltzTraP2, band interpolation and Boltzmann transport, 3 runs (28 atoms, 34 bands): from 59 s (95 irreducible k-points) to 65 s (171 irreducible k-points) on 4 vCPUs (Intel Xeon), summing to 3.1 min.", "BoltzTraP2, band interpolation and search for valleys (28 atoms, 34 bands, 83 irreducible k-points): 2 s on 4 vCPUs (AMD EPYC).", "Together these used 1.8 vCPU-hours."]}}